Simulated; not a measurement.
{"formula": "YNi2Ge", "space_group": "P6_3/mmc", "property": "orbital make-up of the electronic states", "method": {"name": "r²SCAN, with Löwdin's projections of the states", "program": "our DFT code", "known_error": "In our tests on 61 crystals, our DFT code and VASP agreed within 0.05 eV on a centre and 1 point on a share nine times in ten, but another choice of orbitals often changes a share by 10 to 60% of itself, and typically moves a centre by 0.1 eV, or by 0.3 for an early metal's d and 0.7 for a metal's p."}, "notes": ["Our DFT code projects the states on free atoms' orbitals, made orthogonal by Löwdin's method, and our own script averages over energy, so counts and shares are approximate.", "A shell's centre is the mean energy of the middle 80% of its filled states, over all its element's atoms, and its marks are the means around their 10% and 90% points. Its count includes its share of the bonds, so a formally empty shell has one too.", "Energies are from the Fermi level, and states are counted down to −12 eV, or −17 for Y 4d, Ge 4s and Ge 4p. A shell may have gaps between its marks, so its centre is a mean and needn't be a level. Weight in a distant band can pull a mark far out, and the centre too.", "Densities of states are of both spins, and are converged to about 5%, except beside narrow peaks and in dips. Those at the Fermi level are averaged over about 0.1 eV, so beside a steep edge they take in its tail.", "The rest of the states lies in shells that aren't named, such as most elements' outer s, or in no orbital, as between the atoms. Most metals' empty p shells aren't projected on, so their neighbours' counts and shares take in part of that weight.", "The d shell of Y is wide enough to take in part of the neighbours' states, so its weight in the filled states and at the Fermi level can be too high."], "caution": "The crystal's structure or ground state is in some doubt; see the notes after the results.", "values": {"filled_shells": {"Y 4d": {"electrons_per_atom": 2.1, "centre_eV": -2.58, "lower_mark_eV": -7.0, "upper_mark_eV": -0.4}, "Ni 3d": {"electrons_per_atom": 8.9, "centre_eV": -2.01, "lower_mark_eV": -3.5, "upper_mark_eV": -1.0}, "Ge 4s": {"electrons_per_atom": 1.4, "centre_eV": -9.64, "lower_mark_eV": -10.6, "upper_mark_eV": -5.9}, "Ge 4p": {"electrons_per_atom": 3.3, "centre_eV": -3.64, "lower_mark_eV": -5.7, "upper_mark_eV": -0.7}}, "states_at_the_fermi_level_per_eV_per_atom": 0.58, "mean_states_per_eV_per_atom_in_ranges_from_the_fermi_level": {"−1.5 to 0 eV": 1.26, "−0.3 to 0 eV": 0.63, "0 to 0.3 eV": 0.55, "0 to 1.5 eV": 0.46}, "shares_at_the_fermi_level_percent": {"Ni 3d": 39, "Y 4d": 25, "Ge 4p": 20, "Ge 4s": 1, "the rest": 15}, "states_at_the_fermi_level_per_eV_per_atom_of_its_element": {"Y 4d": 0.59, "Ni 3d": 0.46, "Ge 4s": 0.018, "Ge 4p": 0.47}}, "structure": {"cell": {"a": 4.057, "c": 9.089}, "sites": [["Y", "2c", "1/3", "2/3", 0.25], ["Ni", "4f", "1/3", "2/3", 0.559], ["Ge", "2a", 0, 0, 0]], "relaxed_in": "r²SCAN", "starting_structure": "a calculated one from the Alexandria database"}, "ground_state": {"method": "r²SCAN", "program": "our DFT code", "energy_above_hull_meV_per_atom": 54, "magnetic_order": "none"}, "notes_on_the_results": {"notes": ["Within 1.5 eV of the Fermi level the density of states, per eV and atom and averaged over about 0.1 eV, is highest (3.82) at −1.35 eV. It stays above half of that from −1.58 to −1.18 eV, which reaches beyond those 1.5 eV. Within 1.5 eV of the Fermi level it is lowest (0.17) at the upper end of that range.", "The remaining notes are on the crystal's structure and ground state.", "Another structure of this formula, one built by analogy with a form of YPd₂Ge, in space group Pnma, lies 15 meV per atom below the crystal."]}, "run_times": {"this_property": ["Our DFT code, r²SCAN single point with density of states (8 atoms, 400 k-points, 2,888-point k-mesh for the density of states): 68 s on 4 vCPUs (Intel Xeon)."]}}